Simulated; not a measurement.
{"formula": "HfMoC2", "space_group": "R3m", "property": "electron–phonon coupling and superconductivity", "method": {"name": "An attempt at harmonic phonons and their coupling to the electrons by linear response in r²SCAN, without spin–orbit coupling, and then at the isotropic Eliashberg equations, with an assumed μ* of 0.13, the conventional value (arXiv:cond-mat/9604124), which we take at the phonons' root mean square energy", "program": "dft"}, "notes": ["The DFT code relaxed the crystal again in r²SCAN, where its volume is the same. Linear response gave its harmonic phonons and their coupling to the electrons, on a mesh that stands for a supercell 12 Å wide. The electrons' smearing of 0.4 eV, with which the phonons were calculated, can hide a weak charge-density wave. For the sums over the Fermi surface, the phonons and their coupling were interpolated onto a much denser mesh."], "caution": "Some of these results are doubtful; see the notes after them.", "values": {"electron_phonon_coupling_lambda": null, "superconducting_temperature_K": null}, "structure": {"cell": {"a": 3.115, "c": 16.293}, "sites": [["Hf", "3a", 0, 0, 0], ["Mo", "3a", 0, 0, 0.1762], ["C", "3a", 0, 0, 0.427], ["C", "3a", 0, 0, 0.5855]], "relaxed_in": "r²SCAN", "starting_structure": "a calculated one from the Alexandria database"}, "ground_state": {"method": "r²SCAN", "program": "dft", "energy_above_hull_meV_per_atom": 103, "magnetic_order": "none"}, "notes_on_the_results": {"notes": ["No value is given. It is a semimetal or a poor metal, with a plasma energy of 0.9 eV in r²SCAN, whose few carriers depend too much on the functional and the mesh.", "The run's numbers follow all the same. They may be far off.", "Coupling: λ = 0.03, with 0.03 states per eV per atom at r²SCAN's Fermi level. The phonons that couple have a logarithmic mean of 19.9 meV and a root mean square of 46.7 meV, so λ⟨ω²⟩ = 74 meV². That product goes inversely as the mass of the atoms that move, so it weighs light atoms most, and compares the strength of scattering only between crystals of like masses. The highest phonon is 90.5 meV.", "Phonons under 19.4 meV give half of λ. By wavevector, the 1% of the zone that couples most strongly gives half. The three lowest of the 12 branches give 45%. By the atoms that move, Hf gives 0.01, Mo gives 0.01 and C gives 0.02.", "Transition: the isotropic Eliashberg equations give none down to 0.1 K with an assumed repulsion of μ* = 0.13, or even 0.10.", "The coupling makes the electrons 1 + λ = 1.03 times as heavy, and with that their heat capacity over the temperature is γ = 0.27 mJ/(mol K²) per formula unit. The bands alone give a plasma energy of E = 0.9 eV and a Fermi speed of v = 0.35 × 10⁶ m/s, in the mean over directions. With no isotropic transition, no gap, penetration depth or coherence length is given.", "With an eighth of the points on the mesh for the Fermi surface, λ comes out 16% higher. That is usually mostly the coarser mesh's own error, and no error bar. The full mesh's density of states is within 3% of the converged one. The phonons' own mesh wasn't refined."], "on_the_method": {"known_error": "In our tests on 39 superconductors it gave 0.3 to 5.5 times the measured transition temperature, and typically 1.3 times, on 20 its λ was typically 1.5 times the value inferred from experiment, and a few metals that hardly superconduct, or don't, got transitions of up to 12 K. Those runs had passed the checks that this one failed."}}, "run_times": {"this_property": ["r²SCAN single point (4 atoms, 256 k-points): 6 s on 4 vCPUs (Intel Xeon).", "r²SCAN relaxation (4 atoms, 864 k-points, 3 steps): 12 s on 4 vCPUs (Intel Xeon).", "r²SCAN relaxation (4 atoms, 4,624 k-points, 3 steps): 20 s on 16 vCPUs (Intel Xeon).", "r²SCAN DFPT electron–phonon coupling with its ground state, Boltzmann resistivity and Eliashberg equations (4 atoms, 864 k-points, 32-point q-mesh, 10,976-point fine k- and q-mesh): 62 min on 16 vCPUs (Intel Xeon).", "Together these used 17 vCPU-hours."]}}